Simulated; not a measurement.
{"formula": "Ta2Cr3B4", "space_group": "P2_1/c", "property": "relaxed structure and formation energy", "method": {"name": "r²SCAN", "program": "dft", "known_error": "On alloys and other crystals with few anions or none in our tests, it missed measured formation enthalpies by 0.05 eV per atom and volumes by 1.5% on average. Its competing phases and elements may have used any of our builds. Put on one zero, their energies agreed within 0.13 meV per atom in nine of ten, but about one magnetic run in fifty ended in another state."}, "notes": ["A learned potential took the relaxation's first steps, and DFT finished it. No distortion of lower symmetry was looked for, except any that an order of spins or orbitals brings, so the crystal may be unstable against one.", "The values with spin–orbit coupling rest on a further run, with no atom moved. All the others leave it out.", "The hull is built from a list of measured and predicted phases of these elements, in the same method. Most of those were relaxed by a learned potential and then loosely by DFT, which in a few left the potential's cell as it was.", "In our tests the cohesive energies of 22 transition metals missed by 0.4 eV per atom on average, and a compound carries its elements' errors in proportion.", "The states at the Fermi level are averaged over about 0.1 eV.", "A label such as Cr1 counts that element's sites, in the structure's order.", "The formation energy is relative to bcc Ta, antiferromagnetic bcc Cr and α-rhombohedral B.", "Our list of phases has no other structure of this formula, so none was compared.", "r²SCAN puts the magnetic metals Cr, Fe and Co too low in energy beside many of their compounds, so one that has been made can seem unstable, most of all where that element is among its competing phases. In our tests, the formation energies of CoSb, Co₂P, Zr₂Co, HfCo₂, FeGe, FeSi and Cr₃Si lay about 0.1 to 0.2 eV per atom above measured ones, but those of Pt's alloys with Cr or Fe (CrPt₃, FePt, FePt₃ and Fe₃Pt) lay about as far below."], "values": {"formation_energy_eV_per_atom": -0.606, "energy_above_hull_meV_per_atom": 0, "cohesive_energy_eV_per_atom": 6.29, "band_gap_eV": 0.0, "states_at_fermi_level_per_eV_per_atom": 0.49, "unenhanced_sommerfeld_coefficient_mJ_per_K2_per_mol_of_atoms": 1.15, "density_g_per_cm3": 10.48, "volume_Å3_per_atom": 9.88, "magnetic_order": "none", "formation_energy_with_spin_orbit_eV_per_atom": -0.606, "band_gap_with_spin_orbit_eV": 0.0, "states_at_fermi_level_with_spin_orbit_per_eV_per_atom": 0.49, "dimensions_of_bonding": 3, "is_polar": false, "nearest_neighbours_Å": {"B–B": 1.86, "Cr–B": 2.15, "Ta–B": 2.35}, "neighbours": {"Ta": "7 B at 2.35 to 2.65 Å, 8 Cr at 2.67 to 3.08 Å and 3 Ta (1 at 2.92 and 2 at 2.95 Å)", "Cr1": "6 B (2 at 2.26, 2 at 2.32 and 2 at 2.34 Å), 4 Cr (2 at 2.49 and 2 at 2.52 Å) and 4 Ta (2 at 2.67 and 2 at 2.71 Å) [CrB₆ octahedron, angles 85 to 95°]", "Cr2": "6 B at 2.15 to 2.20 Å, 4 Cr (1 at 2.49, 1 at 2.52 and 2 at 2.93 Å) and 6 Ta at 2.79 to 3.08 Å", "B1": "1 B at 1.86 Å, 5 Cr at 2.15 to 2.32 Å and 3 Ta (1 at 2.35, 1 at 2.37 and 1 at 2.39 Å)", "B2": "1 B at 1.88 Å, 4 Cr (2 at 2.17, 1 at 2.19 and 1 at 2.34 Å) and 4 Ta at 2.35 to 2.65 Å"}, "lowest_mixture_of_other_formulas": [{"formula": "Ta2CrB2", "space_group": "P4/mbm", "share_of_atoms": 0.556, "formation_energy_eV_per_atom": -0.728, "structure_is_from": "the Materials Project"}, {"formula": "CrB", "space_group": "I4_1/amd", "share_of_atoms": 0.444, "formation_energy_eV_per_atom": -0.424, "structure_is_from": "the Materials Project"}], "energy_above_that_mixture_meV_per_atom": -13}, "structure": {"cell": {"a": 5.763, "b": 5.775, "c": 5.622, "beta": 108.16}, "sites": [["Ta", "4e", 0.3047, 0.1715, 0.4241], ["Cr", "2a", 0, 0, 0], ["Cr", "4e", 0.2489, 0.6798, 0.2512], ["B", "4e", 0.0006, 0.1145, 0.6167], ["B", "4e", 0.4261, 0.5351, 0.6231]], "relaxed_in": "r²SCAN", "before_relaxation": {"source": "a calculated one from the Alexandria database", "space_group": "P2_1/c", "cell": {"a": 5.793, "b": 5.803, "c": 5.649, "beta": 108.02}, "sites": [["Ta", "4e", 0.3049, 0.1712, 0.4238], ["Cr", "2a", 0, 0, 0], ["Cr", "4e", 0.2501, 0.6798, 0.2511], ["B", "4e", 0.0011, 0.1144, 0.6167], ["B", "4e", 0.4255, 0.5345, 0.6219]]}}, "notes_on_the_results": {"notes": ["The relaxed crystal is itself among the listed phases, one from Alexandria.", "No lower state came from starting with parallel or opposed spins. The first, coarse run had moments, which died in the relaxation."]}, "run_times": {"relaxation_and_ground_state": ["The learned potential PET-OMat, first guess at the structure, which DFT may not use (18 atoms): 9 s on 4 vCPUs (AMD EPYC).", "r²SCAN single point, 2 runs (18 atoms): 14 s (48 k-points, spin-polarised) and 41 s (504 k-points) on 4 vCPUs (Intel Xeon).", "r²SCAN relaxation, 2 runs (18 atoms, 240 k-points, spin-polarised, 5 steps): 25 to 35 s each on 16 vCPUs.", "r²SCAN single point, 18 runs (light settings): from 9 s (18 atoms, 280 k-points) to 47 s (18 atoms, 280 k-points, spin-polarised) on 16 vCPUs (AMD EPYC), summing to 8.2 min.", "r²SCAN relaxation, 2 runs (18 atoms, 180 k-points, spin-polarised, 9 steps): 46 to 53 s each on 16 vCPUs (AMD EPYC).", "r²SCAN single point with band energies (18 atoms, 280 k-points, bands at 344 k-points): 4 s on one H100 GPU.", "r²SCAN single point with density of states (18 atoms, 5×5×5 k-mesh, 10×10×10 k-mesh for the density of states): 7 s on 16 vCPUs (AMD EPYC 9R45).", "r²SCAN+SOC single point with density of states (18 atoms, 5×5×5 k-mesh, 10×10×10 k-mesh for the density of states): 42 s on 16 vCPUs (AMD EPYC).", "Together these used 3.2 vCPU-hours and 4 s of an H100."]}}